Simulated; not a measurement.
{"title": "A matched pair for the selective deposition of Ru: Ru(tmm)(CO)₃, with butanal as the inhibitor, on TiN(100) and on Si₃N₄", "precursor": "Ru(tmm)(CO)₃ [tricarbonyl(trimethylenemethane)ruthenium]", "inhibitor": "butanal", "co-reactant": "H₂ [hydrogen]", "series": ["Selective deposition: each precursor, after butanal, on two surfaces. The first is bare TiN(100), and the second is amorphous Si₃N₄ with 4.3 NH₂ and 4.3 NH per nm²", "Selective deposition: Ru(tmm)(CO)₃ [tricarbonyl(trimethylenemethane)ruthenium], after each inhibitor, on two surfaces. The first is bare TiN(100), and the second is amorphous Si₃N₄ with 4.3 NH₂ and 4.3 NH per nm²"], "method": "Plane-wave PAW DFT, on periodic slabs. Learned potentials quenched any glass and proposed the poses and paths, and r²SCAN+rVV10 refined the lowest, so it gives the structures, bond lengths and charges. The other functionals' energies are single points on those structures, with hybrids only where the slab has a gap. A lower pose or path may exist, and only a few sorts of first reaction were searched. On a layer those were up to three sorts at what is left of the surface, and one attack on the inhibitor.", "known_errors": "Such calculations failed our test of whether they predict a measured selectivity. A kinetic rule, which we fixed beforehand, turned their energies into a call of growth on one surface, on the other, or with no selectivity. It was right for 22 of 50 published cases (44%), where always saying “no selectivity” is right for 25. Of the 25 selective cases it got 6 and had 3 backwards, and it called 9 of the other 25 selective. Where all the functionals agreed it was right for 19 of 38. On 24 further cases it got 11, as does that same guess. This tests the slabs, the energies and that rule together, and says nothing of any one energy's accuracy. The simpler comparisons of rates that are given here weren't tested themselves, and neither they nor the methods' agreement should be read as a forecast of whether or where a film grows. Each surface is one small, ideal patch, which is taken to stay as it is. A rate is that of the most reactive site that was found, however scarce, so a face with few such sites can seem as reactive as one with many. Steps, grain boundaries, dirt, later reactions, the precursor's decomposition in the gas and the growth of nuclei are left out, so a ratio of first steps' rates isn't a film's selectivity. This method's transition states missed our check against measurements: r²SCAN+rVV10 put 18 of 19, mostly of small molecules on silicon and metals, lower against the gas than experiments do, and was off by 0.38 eV on average (76% of their mean size, or 3.7 decades in a rate at 250 °C), and rev-vdW-DF2 by 0.30 eV (59%). A second check judged r²SCAN+rVV10's mean errors by pass marks that we fixed beforehand. Its measurements are mostly of small molecules, and its desorptions mostly of weakly bound ones, near 200 K. The 55 free-energy barriers to desorption from metals were 22% off, mostly too high, which passes, but is no better than guessing one value for all (rev-vdW-DF2 was 30% off, mostly too low, and misses). Without Au and Ag r²SCAN+rVV10's error is 32%, which would miss. The 31 on bare oxides and graphite were 18% off, which passes (rev-vdW-DF2 was 29% off, and misses). The 20 prefactors of desorption were 1.5 decades off, mostly too high, which only just passes, but is no better than guessing one value for all. The 16 free-energy barriers to a first reaction on metals were 26% off, mostly too low, which misses (rev-vdW-DF2 was 26% off, mostly too low, and misses). The 14 free-energy barriers to a layer's decomposition on metals were 51% off, mostly too high, which misses, and is no better than guessing one value for all (rev-vdW-DF2 was 50% off, and misses). The worst was four times too high, in a perfect layer that left its fragments no free site, and 3 more layers gave no value. The 10 chances that a precursor reacts at a collision were 4.2 decades off, too high in 8, which misses, and is no better than guessing one value for all (rev-vdW-DF2 was 4.0 decades off, too high in 8, and misses). About half of those references are our estimates from the dose that saturates a face, whereas the calculation is for its best site. The 12 chances that H₂ or CH₄ reacts at a collision with a metal were 1.6 decades off, too high in 12, which passes (rev-vdW-DF2 was 1.0 decades off, too high in 10, and passes). The 43 full layers' densities were 27% off, which misses. On metals the outcome was right for 42 of 43 molecules that react on heating, and 18 of 27 that leave whole, which misses. Another 5 of its slowest cases hadn't ended. No rate was checked for a precursor of Mo, Ru or Hf, on a native oxide, or for any precursor on a layer. The Si₃N₄ slab isn't in its lowest form. The values here count from the slab as it was prepared, unless they say otherwise.", "definitions": "Energies are electronic ones, in eV, with no zero-point term. A binding energy, a top and a reaction energy count from the surface and the molecule apart, and are negative where they lie lower. A reaction's top is its highest saddle, or what stands in for one, and its products may lie higher still. Its barrier is that top above the whole molecule's bound state, as it's given. No barrier was searched between that state and the gas or a path's start, so the desorption barrier is taken as the binding's size. A reaction's values are those of the site where its path was followed, and its product may lie lower at another. A table of the fastest reaction's rates takes each method's own fastest at each temperature. But on a layer each reaction's way in from the gas was followed too, and gives the top where it's the harder step. A layer's loss counts from the intact layer, with any co-reactant apart. It's that of one of the better-held molecules, so a weaker one may go sooner, and the last ones later. A method that has no value for it is given r²SCAN+rVV10's in the fates. Those and the uptakes are a freshly dosed layer's, before any co-reactant. A star marks what is bound to the surface, and ·H a molecule or ligand that has taken up a hydrogen.", "rates": {"about": "Rates are by transition-state theory, from each named method's energies on r²SCAN+rVV10's structures, with a value for each temperature. The spread is the range of the methods' logarithms. rev-vdW-DF2 and optB88-vdW are close kin, so their agreement shows little. Gases are ideal, with their translation, rigid rotation, symmetry number and spin. Calculated vibrations are r²SCAN+rVV10's harmonic ones, of the whole molecule and of the surface's light atoms that it engages. A small imaginary one counts as real, and any under 50 cm⁻¹ is raised to that. Estimated vibrations come from a rule of ours, which turns a gas's rigid motions into soft vibrations and is fitted to calculated ones, so their prefactors are only typical ones. On 919 calculated states, most of them outside that fit, it misses the free energy's thermal part by 12% on average (about 13-fold in a rate at 280 °C), and by far more with bulky ligands, so it's shifted to match a like calculated state where there is one. For a bulky precursor that is bonded or reacting on an insulator's layer, that shift instead comes from fits of ours to how tightly its structure is held, made on about 4,000 calculated states. With each face left out in turn, they miss those states' thermal part by 5% on average (about threefold in a rate at 250 °C). They're less sure in the most crowded states, and at a top that is no saddle. On a conductor's layer the same fits are used, and are less sure, since they were made on insulators. They're corrected there by half of their mean miss on the clean face, for that precursor or else for others. Every site is taken to cover 0.2 nm², to match the calculated one, to ignore its neighbours and to trap each molecule that strikes it while it's empty. Desorption follows from that by detailed balance. “At once” marks a constant over kT/h, about 10¹³ s⁻¹, where this theory fails and no spread is given. A reaction's rate is how fast an unreacted site is converted for good, if that were its only reaction. A product can fall back until its by-product leaves, or until a further step uses it up, which is assumed to take a second. Only the time that a site spends unreacted is counted, so a rate can exceed that step's. A layer's group that leaves as a molecule counts as lost only once it's in the gas. An H atom that splits off an arriving molecule on a metal is assumed not to return. The rate includes the wait for a molecule, so it can't exceed the collisions, and methods that all reach that limit may still differ on the barrier. Tunnelling, other conformers and a weakly bound molecule's free gliding are left out, so the spread isn't the whole error. These are single steps on an ideal face, and not rates of growth.", "celsius": [150, 250, 350], "pressures_Pa": {"precursor": 10, "inhibitor": 100, "co-reactant": 100}}, "surfaces": {"TiN(100)": {"is": "bare TiN(100)", "work_function_eV": {"r²SCAN+rVV10": 2.79}}, "Si₃N₄": {"is": "amorphous Si₃N₄ with 4.3 NH₂ and 4.3 NH per nm²", "note": "This is one patch of 1.2 nm² of one glass, whose sites differ from each other and from other patches'. Its top has tetrahedra that share an edge, which may be unusually reactive.", "slab's_band_edges_from_the_vacuum_eV": {"r²SCAN+rVV10": {"highest_filled": -4.53, "lowest_empty": -0.76}, "HSE06-D3(BJ)": {"highest_filled": -5.15, "lowest_empty": -0.75}}}}, "precursor_on_the_clean_surfaces": {"TiN(100)": {"cell": "1.16 nm², 104 atoms before the gas, 3×3 k-points and 540 eV", "whole_molecule": {"held_by": "2 bonds between its C and the face's Ti and 3 bonds between its O and the face's Ti", "shortest_distances_Å": {"its C to the face's Ti": 2.13, "its O to the face's Ti": 2.13}, "its_most_stretched_bond": "C–O, by 8%", "bader_charge_of_the_bound_molecule_e": -1.15, "binding_energy_eV": {"r²SCAN+rVV10": -1.53, "rev-vdW-DF2": -1.04, "optB88-vdW": -1.26, "spread": "0.49 eV (32%)"}, "vibrations": "calculated", "desorption": {"log10_prefactor_per_second_at_250_C": 19.3, "log10_rate_constant_per_second": {"r²SCAN+rVV10": [1.7, 5.1, 7.4], "rev-vdW-DF2": [7.6, 9.9, 11.4], "optB88-vdW": [5.0, 7.8, 9.6], "spread": [5.9, 4.8, 4.0]}}}, "fastest_reaction_by_r²SCAN+rVV10_at_250_C": {"equation": "Ru(tmm)(CO)₃ → Ru(tmm)(CO)₂* + CO*", "doubts": ["Some of these results are doubtful; see the notes after them."], "sort": "scission of its Ru–CO bond", "lengths_at_its_top_Å": {"Ru–C, parting": 2.74}, "bader_charge_of_the_gas's_atoms_at_its_end_e": -1.15, "reaction_energy_eV": {"r²SCAN+rVV10": -1.75, "rev-vdW-DF2": -1.32, "optB88-vdW": -1.57, "spread": "0.43 eV (25%)"}, "vibrations": "calculated", "log10_prefactor_per_second_at_250_C": 13.1, "notes_on_the_results": {"doubts": ["By r²SCAN+rVV10 at 250 °C its product mostly falls back, so its rate rests on the assumed further step, and would be higher if that is quicker, as when its parts move apart on the metal or one of them desorbs.", "Its reaction energy is that of a lower form of the product, to which no way was calculated."]}}, "other_reactions": [{"equation": "Ru(tmm)(CO)₃ → RuC₇H₆O₃*, with new covalent bonds", "r²SCAN+rVV10": {"reaction_energy_eV": -1.32}, "notes_on_the_results": {"doubts": ["At 250 °C its product mostly falls back."]}}, {"equation": "Ru(tmm)(CO)₃ → C₇H₅O₃Ru* + H*, by C–H scission, with the H going to the face's N", "r²SCAN+rVV10": {"reaction_energy_eV": 0.11}, "notes_on_the_results": {"doubts": ["At 250 °C its product mostly falls back."]}}]}, "Si₃N₄": {"cell": "1.16 nm², 105 atoms before the gas, 1×1 k-points and 540 eV", "whole_molecule": {"held_by": "no bond or hydrogen bond, going by distances", "shortest_distances_Å": {"its H to the face's N": 2.42}, "bader_charge_of_the_bound_molecule_e": -0.03, "binding_energy_eV": {"r²SCAN+rVV10": -0.68, "rev-vdW-DF2": -0.58, "optB88-vdW": -0.78, "HSE06-D3(BJ)": -0.76, "ωB97M-V": -0.72, "spread": "0.20 eV (29%)"}, "vibrations": "calculated", "desorption": {"log10_rate_constant_per_second": {"r²SCAN+rVV10": [10.3, 11.6, 12.4], "rev-vdW-DF2": [11.5, 12.6, "at once"], "optB88-vdW": [9.1, 10.6, 11.7], "HSE06-D3(BJ)": [9.3, 11.8], "ωB97M-V": [9.8, 11.2, 12.1]}}}, "fastest_reaction_by_r²SCAN+rVV10_at_250_C": {"equation": "Ru(tmm)(CO)₃ → Ru(tmm)(CO)₂* + CO", "sort": "loss of its CO to the gas", "lengths_at_its_top_Å": {"Ru–N, forming": 2.79}, "reaction_energy_with_the_by_product_in_the_gas_eV": {"r²SCAN+rVV10": 0.4, "rev-vdW-DF2": 0.5, "optB88-vdW": 0.27, "HSE06-D3(BJ)": 0.17, "ωB97M-V": 0.06, "spread": "0.44 eV (110%)"}, "desorption_barrier_of_the_by_product_eV": {"r²SCAN+rVV10": 0.23, "rev-vdW-DF2": 0.2, "optB88-vdW": 0.27, "HSE06-D3(BJ)": 0.23}, "vibrations": "calculated", "log10_prefactor_per_second_at_250_C": 13.0}, "other_reactions": [{"equation": "N–H* + Ru(tmm)(CO)₃ → N–Ru(CO)₃(tmm·H)*", "doubts": ["Some of these results are doubtful; see the notes after them."], "r²SCAN+rVV10": {"reaction_energy_eV": -0.41}, "notes_on_the_results": {"doubts": ["At 250 °C its product mostly falls back.", "Its saddle is very loose, or another motion's.", "Its reaction energy is that of a lower form of the product, to which no way was calculated."]}}, {"equation": "Ru(tmm)(CO)₃ → RuC₇H₆O₃(NH₂)*, with what it took from the face in brackets", "r²SCAN+rVV10": {"reaction_energy_eV": -0.61}}]}}, "inhibitor_on_the_clean_surfaces": {"TiN(100)": {"cell": "1.16 nm², 104 atoms before the gas, 3×3 k-points and 540 eV", "whole_molecule": {"held_by": "1 bond between its O and the face's Ti and 1 bond between its C and the face's Ti", "shortest_distances_Å": {"its O to the face's Ti": 1.83, "its C to the face's Ti": 2.26}, "its_most_stretched_bond": "C–O, by 19%", "bader_charge_of_the_bound_molecule_e": -1.01, "binding_energy_eV": {"r²SCAN+rVV10": -1.59, "rev-vdW-DF2": -1.19, "optB88-vdW": -1.39, "spread": "0.40 eV (25%)"}, "vibrations": "calculated", "desorption": {"log10_prefactor_per_second_at_250_C": 18.6, "log10_rate_constant_per_second": {"r²SCAN+rVV10": [0.4, 3.9, 6.2], "rev-vdW-DF2": [5.1, 7.7, 9.4], "optB88-vdW": [2.8, 5.8, 7.9], "spread": [4.7, 3.8, 3.2]}}}, "fastest_reaction_by_r²SCAN+rVV10_at_250_C": {"equation": "butanal → C₄H₇O* + H*, by C–H scission, on the face's metal atoms", "doubts": ["Some of these results are doubtful; see the notes after them."], "sort": "scission of one of its C–H bonds on the face's metal atoms", "lengths_at_its_top_Å": {"C–H, parting": 1.64}, "bader_charge_of_the_gas's_atoms_at_its_end_e": -1.18, "vibrations": "calculated", "log10_prefactor_per_second_at_250_C": 13.5, "notes_on_the_results": {"doubts": ["By r²SCAN+rVV10 at 250 °C its H could return within a second, so its rate holds only if that H is carried off."]}}, "other_reactions": [{"equation": "butanal → C₄H₈O*, with new covalent bonds", "notes_on_the_results": {"doubts": ["At 250 °C its product mostly falls back."]}}, {"equation": "butanal → C₄H₇O* + H*, by C–H scission, with the H going to the face's N", "notes_on_the_results": {"doubts": ["At 250 °C its product mostly falls back."]}}]}, "Si₃N₄": {"cell": "1.16 nm², 105 atoms before the gas, 1×1 k-points and 540 eV", "whole_molecule": {"held_by": "1 hydrogen bond between its O and the face's H", "shortest_distances_Å": {"its O to the face's H": 2.05}, "bader_charge_of_the_bound_molecule_e": -0.04, "binding_energy_eV": {"r²SCAN+rVV10": -0.71, "rev-vdW-DF2": -0.63, "optB88-vdW": -0.8, "HSE06-D3(BJ)": -0.74, "ωB97M-V": -0.75, "spread": "0.17 eV (24%)"}, "vibrations": "calculated", "desorption": {"log10_rate_constant_per_second": {"r²SCAN+rVV10": [9.8, 11.2, 12.1], "rev-vdW-DF2": [10.9, 12.0], "optB88-vdW": [8.8, 10.4, 11.4], "HSE06-D3(BJ)": [9.5, 11.0, 11.9], "ωB97M-V": [9.4, 10.9, 11.8]}}}, "fastest_reaction_by_r²SCAN+rVV10_at_250_C": {"equation": "butanal → C₄H₈O*, with new covalent bonds", "sort": "a reaction in which the face's Si–N bond parts", "lengths_at_its_top_Å": {"Si–N, parting": 1.89, "O–Si, forming": 2.53, "C–N, forming": 1.55}, "bader_charge_of_the_gas's_atoms_at_its_end_e": -0.49, "vibrations": "calculated", "log10_prefactor_per_second_at_250_C": 11.2}, "other_reactions": [{"equation": "N–H* + butanal → N–(butanal·H)* (one of its paths)", "doubts": ["Some of these results are doubtful; see the notes after them."], "notes_on_the_results": {"doubts": ["At 250 °C its product mostly falls back.", "A neighbouring proton served, and at the path's end its group hasn't got the reacting group's own in return.", "Its reaction energy is that of a lower form of the product, to which no way was calculated."]}}, {"equation": "N–H* + butanal → N–(butanal·H)* (one of its paths)", "doubts": ["Some of these results are doubtful; see the notes after them."], "notes_on_the_results": {"doubts": ["Its reaction energy is that of a lower form of the product, to which no way was calculated."]}}, {"equation": "NH₂* + butanal → N=C₄H₈* + H₂O"}]}}, "inhibitor_layers": {"TiN(100)": {"form": "a layer of C₄H₇O from butanal, held by O–Ti bonds (butanal → C₄H₇O* + ½ H₂)", "molecules_in_the_cell": 10, "molecules_per_nm2": 5.6, "height_Å": 6.5, "bonds_to_the_face": {"O–Ti": {"for_each_molecule": 1.0, "mean_Å": 1.87}, "C–Ti": {"for_each_molecule": 0.2}}, "share_of_the_face_hidden_from_above": 0.99, "widest_opening_from_above_Å": 0.6, "widest_opening_with_one_missing_Å": 0.5, "energy_of_adding_the_first_eV": {"r²SCAN+rVV10": -1.5, "rev-vdW-DF2": -1.24, "optB88-vdW": -1.39, "spread": "0.26 eV (17%)"}, "loss_by_H₂": {"equation": "C₄H₇O* + H₂ → butanal + H*", "doubts": ["Some of these results are doubtful; see the notes after them."], "note": "In r²SCAN+rVV10 its top is crossed far faster than this, and the rate is set by the escape of what leaves.", "reaction_energy_with_the_by_product_adsorbed_eV": {"r²SCAN+rVV10": 0.52, "rev-vdW-DF2": 0.58, "optB88-vdW": 0.53, "spread": "0.06 eV (12%)"}, "reaction_energy_with_the_by_product_in_the_gas_eV": {"r²SCAN+rVV10": 1.76, "rev-vdW-DF2": 1.54, "optB88-vdW": 1.75, "spread": "0.22 eV (12%)"}, "vibrations": "calculated", "log10_rate_per_molecule_per_second": {"r²SCAN+rVV10": [-11.5, -7.4, -4.7], "rev-vdW-DF2": [-8.9, -5.3, -3.1], "optB88-vdW": [-11.4, -7.3, -4.7], "spread": [2.6, 2.1, 1.6]}, "notes_on_the_results": {"doubts": ["The layer is crowded, in that its weakest molecule gains 0.4 eV less than a lone one in r²SCAN+rVV10. Any one molecule's loss can relieve that, so a fast loss may only thin the layer."]}}}, "Si₃N₄": {"doubts": ["Some of these results are doubtful; see the notes after them."], "height_Å": 5.4, "bonds_to_the_face": {"C–N": {"mean_Å": 1.43}, "O–Si": {"mean_Å": 1.67}}, "face's_protons_left_in_the_cell": {"N–H": 15}, "energy_of_adding_the_first_eV": {"r²SCAN+rVV10": -1.64, "rev-vdW-DF2": -1.47, "optB88-vdW": -1.55, "HSE06-D3(BJ)": -1.67, "ωB97M-V": -1.63, "spread": "0.20 eV (12%)"}, "notes_on_the_results": {"doubts": ["By r²SCAN+rVV10 this form wouldn't be taken up in 100 s at 100 Pa and then stay for a second, between 100 and 300 °C, so the layer may not form.", "The layer that we call full hides 18% of the face, not counting the face's own groups, and has an opening 9.6 Å wide. One more molecule can be added, and only our criterion on its energy stops the layer there."]}}}, "precursor_on_a_full_layer": {"TiN(100)": {"cell": "1.78 nm², with 280 atoms in the slab and its layer, 2×2 k-points and a cutoff of 540 eV", "not_searched": ["The clean face's reaction Ru(tmm)(CO)₃ → C₇H₅O₃Ru* + H*, by C–H scission, with the H going to the face's N wasn't searched here.", "The clean face's reaction Ru(tmm)(CO)₃ → RuC₇H₆O₃*, with new covalent bonds wasn't searched here."], "whole_molecule": {"held_by": "no bond or hydrogen bond, going by distances", "shortest_distances_Å": {"its O to an inhibitor's H": 2.54}, "height_of_its_Ru_above_the_undisturbed_layer's_highest_heavy_atom_Å": 1.3, "bader_charge_of_the_bound_molecule_e": -0.02, "binding_energy_eV": {"r²SCAN+rVV10": -0.51, "rev-vdW-DF2": -0.39, "optB88-vdW": -0.65, "spread": "0.26 eV (51%)"}, "vibrations": "estimated", "desorption": {"log10_rate_constant_per_second": {"r²SCAN+rVV10": ["at once", "at once"], "rev-vdW-DF2": ["at once", "at once", "at once"], "optB88-vdW": [12.4, "at once"]}}}, "other_reactions": [{"equation": "[C₄H₇O]* + Ru(tmm)(CO)₃ → [C₄H₇O]Ru(tmm)(CO)₂* + CO, where the inhibitor's group is in square brackets", "doubts": ["Some of these results are doubtful; see the notes after them."], "notes_on_the_results": {"doubts": ["Its saddle wasn't followed down to the reactants and the products."]}}]}, "Si₃N₄": {"note": "These take the layer as given, though r²SCAN+rVV10 doesn't show it to stay at 150 or 250 or 350 °C.", "cell": "1.16 nm², with 118 atoms in the slab and its layer, 1×1 k-points and a cutoff of 540 eV", "doubts": ["Some of these results are doubtful; see the notes after them."], "not_searched": ["The clean face's reaction Ru(tmm)(CO)₃ → RuC₇H₆O₃(NH₂)*, with what it took from the face in brackets wasn't searched here."], "whole_molecule": {"held_by": "no bond or hydrogen bond, going by distances", "shortest_distances_Å": {"its C to the face's H": 2.4}, "height_of_its_Ru_above_the_undisturbed_layer's_highest_heavy_atom_Å": -1.6, "bader_charge_of_the_bound_molecule_e": -0.01, "binding_energy_eV": {"r²SCAN+rVV10": -0.76, "rev-vdW-DF2": -0.63, "optB88-vdW": -0.91, "HSE06-D3(BJ)": -0.82, "ωB97M-V": -0.84, "spread": "0.28 eV (37%)"}, "vibrations": "estimated", "desorption": {"log10_prefactor_per_second_at_250_C": 17.6, "log10_rate_constant_per_second": {"r²SCAN+rVV10": [9.9, 11.4, 12.3], "rev-vdW-DF2": [11.3, 12.5, "at once"], "optB88-vdW": [8.1, 9.9], "HSE06-D3(BJ)": [9.1, 10.7, 11.8], "ωB97M-V": [8.9, 10.6, 11.7]}}}, "fastest_reaction_by_r²SCAN+rVV10_at_250_C": {"equation": "Ru(tmm)(CO)₃ → Ru(tmm)(CO)₂* + CO", "doubts": ["Some of these results are doubtful; see the notes after them."], "sort": "loss of its CO to the gas", "lengths_at_its_top_Å": {"Ru–C, parting": 2.64, "Ru–N, forming": 2.97}, "desorption_barrier_of_the_by_product_eV": {"r²SCAN+rVV10": 0.38, "rev-vdW-DF2": 0.33, "optB88-vdW": 0.43, "HSE06-D3(BJ)": 0.4, "ωB97M-V": 0.39, "spread": "0.10 eV (26%)"}, "vibrations": "calculated and estimated", "log10_prefactor_per_second_at_250_C": 13.5, "notes_on_the_results": {"doubts": ["Its saddle wasn't followed down to the reactants and the products."]}}, "other_reactions": [{"equation": "[C₄H₈O]* + Ru(tmm)(CO)₃ → [C₄H₈O]Ru(tmm)(CO)₂* + CO, where the inhibitor's group is in square brackets", "doubts": ["Its by-product was started where a simple model of dispersion holds it well, so it may bind more strongly elsewhere on the surface."]}], "notes_on_the_results": {"doubts": ["D3's coefficients for Ru switch near these structures, by a step of about 0.11 eV for each such atom, so HSE06-D3(BJ)'s values are less sure."]}}}, "precursor_on_a_layer_with_one_molecule_missing": {"TiN(100)": {"cell": "1.78 nm², with 268 atoms in the slab and its layer, 2×2 k-points and a cutoff of 540 eV", "not_searched": ["The clean face's reaction Ru(tmm)(CO)₃ → C₇H₅O₃Ru* + H*, by C–H scission, with the H going to the face's N wasn't searched here.", "The clean face's reaction Ru(tmm)(CO)₃ → RuC₇H₆O₃*, with new covalent bonds wasn't searched here."], "whole_molecule": {"held_by": "no bond or hydrogen bond, going by distances", "shortest_distances_Å": {"its C to an inhibitor's H": 2.63}, "height_of_its_Ru_above_the_undisturbed_layer's_highest_heavy_atom_Å": 0.6, "bader_charge_of_the_bound_molecule_e": -0.02, "binding_energy_eV": {"r²SCAN+rVV10": -0.58, "rev-vdW-DF2": -0.32, "optB88-vdW": -0.64, "spread": "0.32 eV (55%)"}, "vibrations": "estimated", "desorption": {"log10_prefactor_per_second_at_250_C": 17.6, "log10_rate_constant_per_second": {"r²SCAN+rVV10": [11.9, 13.0, "at once"], "rev-vdW-DF2": ["at once", "at once", "at once"], "optB88-vdW": [11.2, 12.4, "at once"]}}}, "other_reactions": [{"equation": "Ru(tmm)(CO)₃ → Ru(tmm)(CO)₂* + CO*", "r²SCAN+rVV10": {"reaction_energy_eV": 0.63}}]}, "Si₃N₄": "The cell holds one molecule, so this is the clean surface."}, "comparison": {"about": "These are calculated steps on ideal slabs, and no forecast of whether or where a film grows, even where the methods agree. A rule that we built on such steps called 22 of 50 published cases of selective deposition rightly (44%), where always saying “no selectivity” gets 25. What follows comes from the same states as the rates above. The precursor's uptake is how often an empty site gains it for at least a second. Where the bound molecule stays that long, every collision is assumed to count, less any that a calculated saddle before that state turns back. Otherwise it's the collisions times the chance of its likeliest reaction that leaves its central atom there. It has a range where a product can fall back or carry that atom off, or where the whole molecule, if it ignored its neighbours, would fill most sites but leaves within a second, as the further step that uses that state up takes a second or no time. Where r²SCAN+rVV10 has a by-product leave within that second, its calculated exit is the further step, and gives no range. By our own criterion the inhibitor stays where a lone molecule takes the layer's form within 100 s at 100 Pa, and then can't return to the gas within a second. A form that loses an H to a metal, or an acidic one to a bare metallic nitride's N or a metal's adsorbed O (whose hop to the metal is assumed), stays instead unless it's over 0.2 eV uphill in free energy, with that H adsorbed or gone as H₂ at 0.1 Pa, and always where we lack the H's energy. The layer is then taken to be complete, unless heat removes one of its molecules, or takes one over the top of a scission on a metal (other than a β hydrogen's), within a second, which may only thin it, and the precursor then has no rate. Nor has it where a form that wouldn't last crosses such a top, or loses one of two fragments other than H, sooner than it returns to the gas. Otherwise, where no form stays the surface is taken to be clean, though a few molecules may still break there, and where only another form does, whose layer wasn't calculated, the precursor has no rate. A layer is full by our own cut-off on what a further molecule gains, and a missing molecule's site is as it was before the inhibitor came. Further bonds, cross-links and reactions of a molecule's leftover ligands are left out, and only a few sorts of loss were searched. A form that has given off a by-product is assumed not to return, though on a hydroxylated oxide it might, by taking a neighbouring OH's proton.", "the_inhibitor's_fate": {"TiN(100)": {"note": "These leave out its decomposition, which has no calculated rate.", "r²SCAN+rVV10": ["stays unless it decomposes", "stays unless it decomposes", "stays unless it decomposes"], "rev-vdW-DF2": ["stays unless it decomposes", "stays unless it decomposes", "stays unless it decomposes"], "optB88-vdW": ["stays unless it decomposes", "stays unless it decomposes", "stays unless it decomposes"]}, "Si₃N₄": {"note": "These leave out its decomposition, which has no calculated rate.", "r²SCAN+rVV10": ["reacts too slowly to stay", "reacts too slowly to stay", "reacts too slowly to stay"], "rev-vdW-DF2": ["reacts too slowly to stay", "reacts too slowly to stay", "doesn't stay"], "optB88-vdW": ["reacts too slowly to stay", "reacts too slowly to stay", "doesn't stay"], "HSE06-D3(BJ)": ["reacts too slowly to stay", "reacts too slowly to stay", "stays"], "ωB97M-V": ["reacts too slowly to stay", "reacts too slowly to stay", "reacts too slowly to stay"]}}, "log10_of_the_precursor's_uptake_on_TiN(100)_over_that_on_Si₃N₄": {"without the inhibitor": {"r²SCAN+rVV10": ["9.8 to 14.6", "7.6 to 13.8", "4.3 to 12.1"], "rev-vdW-DF2": ["6.8 to 14.6", "3.6 to 12.0", "0.9 to 9.7"], "optB88-vdW": ["6.6 to 12.8", "3.6 to 11.2", "0.9 to 9.0"], "spread": [3.2, 4.0, 3.4]}}, "at_250_C": {"the inhibitor": "By r²SCAN+rVV10, on TiN(100) the inhibitor stays unless it decomposes, and on Si₃N₄ it reacts too slowly to stay. On TiN(100) the layer's form lasts only if the H that it loses is carried off. On TiN(100) no rate is given for the layer's loss by heat. On Si₃N₄ the inhibitor would react in about 10^2.4 s, so a longer dose or a slightly lower barrier would leave some of it.", "without the inhibitor": "By r²SCAN+rVV10, on TiN(100) the precursor is taken up by reacting (Ru(tmm)(CO)₃ → Ru(tmm)(CO)₂* + CO*), at about 10^3 s⁻¹, or at about 10^4 s⁻¹ if the product of another path (Ru(tmm)(CO)₃ → RuC₇H₆O₃*, with new covalent bonds), which can fall back, is used up at once. On Si₃N₄ the precursor is taken up by reacting (Ru(tmm)(CO)₃ → Ru(tmm)(CO)₂* + CO), at about 10^-10 s⁻¹, or at about 10^-5 s⁻¹ if the product of another path (N–H* + Ru(tmm)(CO)₃ → N–Ru(CO)₃(tmm·H)*), which can fall back, is used up at once. Its calculated uptake is at least tenfold faster on TiN(100) by all 3 methods."}}, "run_times": {"about": "Measured hours of all the calculations that this pair draws on, most of which other records share. A card is a GPU.", "programs": ["dft", "dft", "PET-MAD-S 1.6.0", "simple-dftd3 1.7"], "r²SCAN+rVV10": {"core_hours": 2056.76}, "rev-vdW-DF2": {"core_hours": 221.56}, "optB88-vdW": {"core_hours": 245.07}, "HSE06-D3(BJ)": {"core_hours": 3.38, "card_hours": 0.19}, "ωB97M-V": {"core_hours": 16.21, "card_hours": 0.33}, "searches, and other runs": {"core_hours": 902.49, "card_hours": 0.33}}}